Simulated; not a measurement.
{"formula": "ScPd2Al", "space_group": "Fm-3m", "property": "plasma frequency and Fermi velocity", "method": {"name": "r²SCAN", "program": "The DFT code and BoltzTraP2 26.3.1", "known_error": "In our tests on 28 metals, its plasma frequencies missed the measured ones by 13% in the median and were mostly too high, most of all in the magnets Fe and FeSn, at 1.7 and 2.6 times the measured."}, "notes": ["BoltzTraP2 interpolated the bands from 120 irreducible k-points. The sums over the Fermi surface are at 300 K, without spin–orbit coupling. The plasma frequency is Drude's, unscreened. All electrons are taken to have one mean free path λ, which isn't calculated. Correlations that make electrons heavier are left out."], "caution": "The crystal's structure or ground state is in some doubt; see the notes after the results.", "values": {"plasma_frequency_eV": 5.97, "rms_fermi_velocity_1e5_m_per_s": 6.85, "resistivity_times_mean_free_path_1e-16_ohm_m2": 9.63}, "structure": {"cell": {"a": 6.342}, "sites": [["Sc", "4a", 0, 0, 0], ["Pd", "8c", 0.25, 0.25, 0.25], ["Al", "4b", 0.5, 0.5, 0.5]], "relaxed_in": "r²SCAN", "starting_structure": "a calculated one from the Materials Project"}, "ground_state": {"method": "r²SCAN", "program": "dft", "energy_above_hull_meV_per_atom": 0, "magnetic_order": "none"}, "notes_on_the_results": {"notes": ["The remaining notes are on the crystal's structure and ground state.", "Learned potentials relaxed some other structures of this formula and put them higher, and DFT didn't calculate them, so one may still be lower."]}, "run_times": {"this_property": ["r²SCAN single point with band energies, 3 runs (4 atoms, 9×9×9 k-mesh): from 3 s (bands at 56 k-points) to 6 s (bands at 320 k-points) on 4 vCPUs (AMD EPYC), summing to 12 s.", "BoltzTraP2, band interpolation and Boltzmann transport, 2 runs (4 atoms, 4 bands): 12 s (120 irreducible k-points) and 14 s (56 irreducible k-points) on 4 vCPUs (Intel Xeon).", "Together these used 2.5 vCPU-minutes."]}}